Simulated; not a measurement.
{"formula": "La2VN3", "space_group": "Immm", "property": "plasma frequency and Fermi velocity", "method": {"name": "r²SCAN", "program": "The DFT code and BoltzTraP2 26.3.1", "known_error": "In our tests on 28 metals, its plasma frequencies missed the measured ones by 13% in the median and were mostly too high, most of all in the magnets Fe and FeSn, at 1.7 and 2.6 times the measured."}, "notes": ["BoltzTraP2 interpolated the bands from 900 irreducible k-points. The sums over the Fermi surface are at 300 K, without spin–orbit coupling. The plasma frequency is Drude's, unscreened. All electrons are taken to have one mean free path λ, which isn't calculated. Correlations that make electrons heavier are left out.", "These are the figures of the magnetic order that is given, and can change much with that order.", "The remaining notes are on the crystal's structure and ground state.", "r²SCAN can give a metal moments that are too large, or that the real one lacks, and can choose the wrong order."], "caution": "The crystal's structure or ground state is in some doubt; see the notes after the results.", "structure": {"cell": {"a": 3.634, "b": 3.921, "c": 12.886}, "sites": [["La", "4i", 0, 0, 0.3548], ["V", "2a", 0, 0, 0], ["N", "2d", 0.5, 0, 0.5], ["N", "4i", 0, 0, 0.1524]], "relaxed_in": "r²SCAN", "starting_structure": "a calculated one, made by putting other elements into a structure from the Materials Project or the Crystallography Open Database and relaxing it with the learned potential PET-OMat"}, "values": {"plasma_frequency_eV": 1.58, "rms_fermi_velocity_1e5_m_per_s": 3.15, "resistivity_times_mean_free_path_1e-16_ohm_m2": 66.7, "lowest_plasma_frequency_eV": 0.74, "highest_plasma_frequency_eV": 2.37, "resistivity_times_mean_free_path_along_best_axis_1e-16_ohm_m2": 32.2, "resistivity_times_mean_free_path_along_worst_axis_1e-16_ohm_m2": 207}, "ground_state": {"method": "r²SCAN", "program": "dft", "energy_above_hull_meV_per_atom": 62, "magnetic_order": "antiferromagnetic"}, "notes_on_the_results": {"notes": ["The plasma frequency is 2.37 eV along a, 1.15 along b and 0.74 along c, with a root mean square of 1.58. On their own k-mesh, these sums have 0.15 states per eV and atom at the Fermi level.", "The resistivity times λ is 32.2 × 10⁻¹⁶ Ω m² along a, 110 along b and 207 along c, with a harmonic mean of 66.7.", "The remaining notes are on the crystal's structure and ground state.", "The crystal lies 62 meV per atom above another structure of this formula, one built by analogy with a form of Sr₂VN₃, in space group C2/c.", "The ground state's bands, in r²SCAN, touch or overlap only slightly, and that functional can close a real gap."]}, "run_times": {"this_property": ["r²SCAN single point with band energies, 6 runs (12 atoms, 525 k-points, spin-polarised): from 26 s (bands at 121 k-points) to 78 s (bands at 320 k-points) on 16 vCPUs, summing to 5.0 min.", "BoltzTraP2, band interpolation and Boltzmann transport, 3 runs (12 atoms, 6 bands): from 3 s (121 irreducible k-points) to 5 s (900 irreducible k-points) on 4 vCPUs (AMD EPYC), summing to 11 s.", "Together these used 80 vCPU-minutes."]}}